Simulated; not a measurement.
{"material": "amorphous Si₂N₂O", "defect": "Eu in place of Si", "method": "These results are calculated by density functional theory, in the hybrid HSE06 unless a key names another functional. The film is modelled by 6 periodic cells, with no surface, which were chosen from 32 for a low energy, a wide gap and few dangling bonds. First the learned potential PET-MAD-S 1.6 quenched 1 from the melt at about 60 K/ps, with springs to keep hot anions from pairing; learned NEP potentials quenched 5 from the melt at about 4 K/ps and a chosen density, with springs against gas molecules, and the learned PET-MAD-S 1.6 annealed those. r²SCAN then aged each by keeping whichever of over 100 local disturbances lowered it, and r²SCAN+rVV10 relaxed it to zero stress. Plain r²SCAN then relaxed its atoms once more. Each site is a random Si atom of a cell. The film only relaxes about the defect, and isn't melted or annealed with it, so an impurity that was there during growth may be bonded otherwise. Our plane-wave PAW DFT code relaxed each charge at fixed volume and spin, first in r²SCAN (500 eV) from distorted starts and from the neighbouring charges' structures, and then in HSE06 (450 eV) from the best of those, at the k-point (¼, ¼, ¼), with Γ too for the band edges. Spin–orbit coupling and zero-point motion are left out. Charged cells have Kumagai and Oba's correction, and vertical levels that of Gake et al., both in our own code, with the film's dielectric constants from perturbation theory in r²SCAN, at Γ in one to three of its cells.", "known_error": "In our tests, mostly on vacancies, H and main-group guests in oxides and nitrides, a site's thermodynamic level in HSE06 moved by 0.05 eV in VASP at the same structures (root mean square), by 0.2 in a cell four times as large, and by 0.2 with 60% more starts, which moved a mean of six sites by 0.1. Most hardly moved, and a few by 1 eV or more. Those starts moved HSE06's vertical levels by 0.4 eV, and formation energies in both HSE06 and r²SCAN by 0.2, apart from two sites in Si₃N₄. Where we compared them, HSE06's gaps of such cells lay from about 1.5 eV under measured ones (SiO₂ and AlN) to about 1 over (Nb₂O₅), so whether a level near an edge is in a real film's gap isn't settled.", "check_against_measurements": "We found no measured level of an identified defect in an amorphous nitride. In HSE06, eleven vertical levels in amorphous oxides were 0.9 eV from measured absorption, photoemission and detrapping energies (root mean square), which misses our bar of 0.6, though an absorption also has the attraction that these leave out. The error in a change was 1.2 eV, against 2.1 for predicting none. HSE06's thermodynamic levels in two silicate glasses failed against redox potentials in melts: under 80% of pairs were in order, and changes were worse than predicting none. A melt compensates each charge and these cells don't, and the errors follow the defect's charge, by about 1 eV for each unit.", "warnings": ["Where a relaxed state has an unpaired hole on the film's anions, its spin was only tried parallel to the 4f shell's."], "definitions": "A level is the Fermi level at which two relaxed charges are equal in energy, whatever barrier lies between them. A vertical level keeps the atoms of its first charge, and has no attraction between electron and hole. Each method's edges are its own highest filled and lowest empty levels of the same cell with nothing added. They can be tail states, and they and the film's own traps can lie on the miscoordinated atoms that a fast quench leaves. U is the level at which a charge gains an electron less that at which it loses one. It is given only at sites where every carrier is on or beside the defect, and the spin on the Eu changes in both steps with no bond between anions made or broken, so its mean needn't be the difference of the mean levels. A carrier counts as spread if under about half of it lies in a sphere of 15 atoms' volume. So small a cell can't hold a shallow, hydrogen-like state. A state with no unpaired electron is spin-restricted. Each method has its own state of each charge, which is the lowest that it found, except that one with a spread carrier has to be 0.7 eV lower to count, and one with a carrier trapped elsewhere 0.5 eV. Charges that weren't tried can be lower, as the film itself can trap further carriers. A bond is any contact within 0.45 Å of the covalent radii's sum that no third atom bridges at over 80°. Formation energies have the Fermi level at the method's own valence edge, and exchange atoms with distorted bcc Eu and Si. They leave out what the glass itself gained, where undoing the defect shows a gain. If the Eu held all the change, its formal valence would be the charge plus 4. An atom's spin or share is that in its Voronoi cell.", "charges_tried": ["0", "−1", "−2"], "site": "5 of 6", "place_angstrom": [6.78, 9.85, 6.6], "bonds_of_the_Si_that_was_there_in_r2scan": "O at 1.63, N at 1.69, N at 1.73, N at 1.78 Å", "the_host_cells_atoms_by_number_of_bonds_in_r2scan": {"N": {"2": 1, "3": 41, "4": 2}, "O": {"2": 22}, "Si": {"4": 43, "5": 1}}, "structure_before_relaxing_made_from_the_r2scan_host": {"lattice_angstrom": [[11.337, 0.254, -0.166], [0.25, 10.984, -0.148], [-0.163, -0.148, 10.613]], "positions_angstrom": {"N1": [8.77, 9.13, 2.86], "N2": [8.17, 6.69, 4.06], "N3": [2.21, 6.44, 2.21], "N4": [10.74, 3.15, 1.56], "N5": [10.92, 9.67, 0.27], "N6": [0.51, 2.91, 10.1], "N7": [9.17, 7.46, 9.51], "N8": [11.46, 5.09, 3.51], "N9": [9.17, 4.62, 10.14], "N10": [5.64, 9.97, 2.73], "N11": [2.77, 4.83, 10.33], "N12": [8.68, 7.69, 6.68], "N13": [3.48, 1.18, 2.65], "N14": [6.34, 8.63, 5.38], "N15": [10.79, 10.63, 2.88], "N16": [7.32, 0.22, 6.13], "N17": [9.13, 4.55, 5.44], "N18": [8.39, 0.29, 0.86], "N19": [7.36, 4.24, 8.06], "N20": [2.13, 9.41, 2.17], "N21": [6.39, 2.25, 1.66], "N22": [6.63, 4.73, 0.22], "N23": [3.69, 10.61, 0.24], "N24": [2.83, 3.4, 8.26], "N25": [6.66, 5.74, 5.85], "N26": [4.66, 9.15, 8.93], "N27": [-0.02, 8.02, 7.86], "N28": [7.24, 9.33, 8.19], "N29": [7.6, 2.59, 5.81], "N30": [10.2, 1.32, 5.37], "N31": [10.31, 1.21, 9.96], "N32": [4.44, 4.2, 2.03], "N33": [9.78, 2.94, 7.61], "N34": [3.45, 2.3, 0.21], "N35": [5.73, 0.41, 10.11], "N36": [-0.3, 5.66, 1.09], "N37": [4.19, 8.08, 0.94], "N38": [4.15, 10.43, 4.59], "N39": [1.0, 0.55, 1.45], "N40": [5.65, 1.64, 4.31], "N41": [7.08, 4.03, 3.27], "N42": [8.21, 1.09, 3.54], "N43": [3.41, 0.74, 8.56], "N44": [2.04, 3.66, 2.07], "O45": [8.64, 6.83, 1.38], "O46": [0.62, 1.98, 3.82], "O47": [2.84, 9.79, 6.75], "O48": [6.75, 6.8, 8.35], "O49": [4.02, 7.91, 3.65], "O50": [6.67, 9.06, 0.22], "O51": [5.06, 2.29, 6.97], "O52": [0.52, 1.46, 7.72], "O53": [2.27, 8.54, 9.3], "O54": [2.73, 1.44, 6.12], "O55": [5.36, 10.58, 6.89], "O56": [0.43, 7.13, 10.02], "O57": [11.25, 7.84, 2.88], "O58": [0.29, 3.57, 5.98], "O59": [11.05, 6.5, 5.73], "O60": [10.46, 8.98, 5.14], "O61": [1.41, 10.69, 4.75], "O62": [4.72, 5.31, 7.98], "O63": [9.66, 9.9, 8.8], "O64": [2.25, 6.2, 8.05], "O65": [7.69, 2.3, 9.94], "O66": [6.42, 7.59, 2.35], "Si67": [3.5, 2.73, 1.89], "Si68": [10.39, 7.86, 6.36], "Si69": [8.01, 7.57, 2.63], "Si70": [0.58, 3.35, 2.93], "Si71": [7.11, 1.43, 0.35], "Si72": [10.76, 5.04, 5.11], "Si73": [2.3, 3.22, 9.9], "Si74": [8.93, 10.81, 2.35], "Si75": [6.29, 5.47, 7.53], "Si76": [9.74, 10.73, 10.17], "Si77": [7.59, 3.95, 9.79], "Si78": [2.58, -0.01, 1.77], "Si79": [4.69, 0.44, 3.59], "Si80": [3.08, 7.94, 2.29], "Si81": [6.16, 4.05, 1.64], "Si82": [10.33, 8.99, 3.55], "Si83": [6.17, 1.63, 5.98], "Si84": [8.44, 3.68, 6.85], "Si85": [0.15, 1.75, 0.7], "Si86": [1.32, 7.36, 8.69], "Si87": [10.75, 4.36, 0.34], "Si88": [8.49, 1.17, 5.27], "Si89": [0.49, 6.15, 2.53], "Si90": [9.52, 6.41, 0.11], "Si91": [10.94, 2.48, 6.42], "Si92": [6.19, 9.74, 9.46], "Si93": [2.82, 10.85, 5.51], "Si94": [10.83, 2.22, 8.73], "Si95": [7.42, 7.27, 5.51], "Si96": [6.92, 2.29, 3.3], "Si97": [4.01, 0.77, 10.15], "Si98": [7.69, 5.04, 4.53], "Si99": [-0.05, 0.58, 4.32], "Si100": [3.54, 8.89, 10.19], "Si101": [3.5, 2.04, 7.45], "Si102": [8.02, 7.8, 8.29], "Si103": [5.09, 9.05, 4.19], "Si104": [0.59, 9.96, 1.65], "Si105": [10.56, 8.5, 9.36], "Si106": [3.0, 5.06, 1.48], "Si107": [4.04, 10.19, 7.76], "Si108": [3.27, 5.05, 8.63], "Si109": [5.71, 8.76, 1.49], "Eu110": [6.78, 9.85, 6.6]}}, "gap_in_hse06_ev": 4.71, "gap_in_r2scan_ev": 3.81, "levels": [{"charges": "0/−1", "above_valence_edge_in_hse06_ev": 1.16, "below_conduction_edge_in_hse06_ev": 3.55, "above_valence_edge_in_r2scan_ev": 0.36, "notes_on_hse06": ["Here a carrier lies mainly on the film's atoms beyond the defect's first neighbours at charge 0, in a trap that the film has anyway or that the defect made."]}, {"charges": "−1/−2", "above_valence_edge_in_hse06_ev": 3.32, "below_conduction_edge_in_hse06_ev": 1.39, "above_valence_edge_in_r2scan_ev": 2.71}], "vertical_levels": [{"from_charge": "−1", "to_charge": "−2", "above_valence_edge_in_hse06_ev": 4.28, "below_conduction_edge_in_hse06_ev": 0.43}, {"from_charge": "−2", "to_charge": "−1", "above_valence_edge_in_hse06_ev": 2.44, "below_conduction_edge_in_hse06_ev": 2.27}], "states_in_hse06": [{"charge": "0", "unpaired_electrons": 7, "carriers": "some trapped elsewhere in the film", "lowest_of_the_charges_tried_at_fermi_levels": "below 1.16 eV", "formation_energy_in_r2scan_ev": 3.51, "bonds_of_the_added_Eu": "N at 2.17, N at 2.17, N at 2.38, N at 2.43, O at 2.46, O at 2.85 Å", "atoms_with_most_spin": [{"atom": "Eu110", "spin": 6.08}, {"atom": "N29", "spin": 0.47, "from_the_added_atom_angstrom": 4.5, "bonds": "Si at 1.72, Si at 1.75, Si at 1.89 Å"}, {"atom": "N17", "spin": 0.38, "from_the_added_atom_angstrom": 5.3, "bonds": "Si at 1.74, Si at 1.80, Si at 1.89 Å"}], "other_minima": [{"uncorrected_energy_over_this_in_hse06_ev": 0.5, "unpaired_electrons": 7, "carriers": "on or beside the defect"}], "unpaired_electrons_tried_in_either_method": [7], "starts": {"HSE06": 4, "r²SCAN": 15}, "largest_force_ev_per_angstrom": 0.03, "relaxed_positions_of_atoms_that_moved_over_0.15_angstrom": {"N14": [6.31, 8.5, 5.2], "N16": [7.52, 1.05, 6.33], "N17": [9.28, 4.84, 5.59], "N26": [4.8, 9.25, 8.82], "N28": [7.45, 9.3, 8.44], "N29": [7.93, 3.21, 5.45], "N30": [10.26, 1.47, 5.33], "N43": [3.58, 0.81, 8.46], "O47": [3.05, 9.82, 6.73], "O51": [4.98, 2.47, 6.82], "O53": [2.41, 8.5, 9.1], "O55": [5.61, 10.86, 6.65], "O56": [0.54, 7.24, 10.05], "O59": [11.2, 6.59, 5.66], "O60": [10.29, 8.99, 5.19], "O63": [9.82, 9.94, 8.77], "Si72": [10.92, 5.1, 5.11], "Si83": [5.87, 1.32, 6.07], "Si84": [8.56, 3.88, 6.94], "Si88": [8.57, 1.64, 5.15], "Si95": [7.3, 7.16, 5.46], "Si98": [7.67, 4.88, 4.6], "Si100": [3.62, 8.92, 10.03], "Si107": [4.33, 10.32, 7.6], "Eu110": [7.85, 9.87, 6.39]}}, {"charge": "−1", "unpaired_electrons": 6, "carriers": "on or beside the defect", "lowest_of_the_charges_tried_at_fermi_levels": "above 1.16 eV and below 3.32 eV", "formation_energy_in_r2scan_ev": 3.87, "correction_included_in_hse06_ev": -0.01, "bonds_of_the_added_Eu": "N at 2.10, N at 2.19, N at 2.35, O at 2.41, N at 2.43, O at 2.90 Å", "atoms_with_most_spin": [{"atom": "Eu110", "spin": 6.05}], "unpaired_electrons_tried_in_either_method": [6], "starts": {"HSE06": 1, "r²SCAN": 11}, "largest_force_ev_per_angstrom": 0.015, "relaxed_positions_of_atoms_that_moved_over_0.15_angstrom": {"N2": [8.09, 6.53, 4.07], "N14": [6.23, 8.42, 5.2], "N16": [7.65, 0.91, 6.41], "N17": [9.25, 4.65, 5.51], "N23": [3.64, 10.63, 0.1], "N25": [6.62, 5.6, 5.92], "N26": [4.82, 9.29, 8.81], "N28": [7.47, 9.29, 8.46], "N29": [7.52, 3.07, 5.53], "N30": [10.24, 1.56, 5.29], "N43": [3.62, 0.85, 8.46], "O47": [3.08, 9.88, 6.76], "O51": [5.03, 2.55, 6.86], "O53": [2.42, 8.49, 9.07], "O55": [5.64, 10.95, 6.63], "O56": [0.56, 7.27, 10.06], "O58": [0.41, 3.66, 6.02], "O59": [11.14, 6.58, 5.64], "O60": [10.28, 8.99, 5.2], "O63": [9.84, 9.93, 8.8], "Si83": [6.08, 1.55, 6.07], "Si88": [8.53, 1.64, 5.19], "Si95": [7.27, 7.11, 5.45], "Si98": [7.65, 4.77, 4.64], "Si100": [3.63, 8.94, 10.0], "Si107": [4.4, 10.39, 7.57], "Eu110": [7.74, 9.81, 6.35]}}, {"charge": "−2", "unpaired_electrons": 7, "carriers": "on or beside the defect", "lowest_of_the_charges_tried_at_fermi_levels": "above 3.32 eV", "formation_energy_in_r2scan_ev": 6.58, "correction_included_in_hse06_ev": 0.52, "bonds_of_the_added_Eu": "N at 2.23, N at 2.35, N at 2.46, N at 2.50, O at 2.62, O at 2.77 Å", "atoms_with_most_spin": [{"atom": "Eu110", "spin": 6.89}], "unpaired_electrons_tried_in_either_method": [7], "starts": {"HSE06": 1, "r²SCAN": 9}, "largest_force_ev_per_angstrom": 0.017, "relaxed_positions_of_atoms_that_moved_over_0.15_angstrom": {"N12": [8.69, 7.52, 6.71], "N14": [6.21, 8.39, 5.19], "N16": [7.58, 1.08, 6.51], "N17": [9.33, 4.8, 5.59], "N26": [4.82, 9.28, 8.82], "N28": [7.5, 9.31, 8.45], "N29": [7.69, 3.18, 5.37], "N30": [10.23, 1.54, 5.33], "N38": [4.05, 10.36, 4.49], "N40": [5.64, 1.5, 4.39], "N43": [3.58, 0.82, 8.47], "O47": [3.05, 9.85, 6.76], "O49": [3.95, 7.87, 3.52], "O51": [5.0, 2.5, 6.86], "O53": [2.44, 8.49, 9.08], "O55": [5.57, 10.9, 6.62], "O56": [0.57, 7.27, 10.08], "O58": [0.45, 3.64, 6.02], "O59": [11.28, 6.61, 5.64], "O63": [9.88, 9.94, 8.8], "Si72": [10.91, 5.12, 5.14], "Si83": [5.96, 1.38, 6.14], "Si84": [8.5, 3.83, 6.83], "Si88": [8.49, 1.67, 5.24], "Si92": [6.34, 9.76, 9.48], "Si95": [7.3, 7.14, 5.47], "Si98": [7.73, 4.82, 4.61], "Si100": [3.65, 8.93, 10.02], "Si107": [4.36, 10.34, 7.58], "Eu110": [7.92, 9.84, 6.2]}}]}